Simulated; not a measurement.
{"formula": "K3Ta2AsS11", "space_group": "Cc", "property": "each d shell's own U and V, and the gap and moments with them", "method": {"name": "linear response for U and V in r²SCAN, starting from the crystal as relaxed in r²SCAN", "program": "dft", "settings": {"element": "Ta"}, "run_in": "r²SCAN+U+V", "as_run": ["The DFT code calculated U and V by linear response in r²SCAN, without spin and with no atom moved, and repeated that until they were self-consistent."], "by_quantity": ["band gap: r²SCAN with its own U and V"], "in_general": "U, the repulsion within a d shell, and V, that with the ligands' p shells, come from their occupations' response to shifted levels, self-consistently in r²SCAN, on the ground state's structure and magnetic order. A U belongs to its functional and orbitals, here the 2+ ions'. Gaps missed measured ones by 0.4 eV on average in chlorides, bromides and chalcogenides, and 1 in oxides. MnF₂'s is over 3 eV too narrow. The DFT code calculates the states, their responses and each U and V. Our own scripts take means, gaps and orbitals' shares from its outputs, and the middle of any V that it gives only as a range.", "caveats": ["U and V are calculated, but the orbitals on which they act were chosen here partly for giving gaps nearer to some measured ones, perhaps including this crystal's."]}, "notes": ["The DFT code calculated U and V by linear response in r²SCAN, without spin and with no atom moved, and repeated that until they were self-consistent."], "structure": {"cell": {"a": 14.444, "b": 12.679, "c": 9.607, "beta": 99.81}, "sites": [["K", "4a", 0, 0.0661, 0], ["K", "4a", 0.1236, 0.413, 0.7592], ["K", "4a", 0.2455, 0.0709, 0.6598], ["Ta", "4a", 0.1998, 0.23, 0.2801], ["Ta", "4a", 0.3892, 0.2914, 0.098], ["As", "4a", 0.4626, 0.1496, 0.8344], ["S", "4a", 0.0368, 0.1667, 0.6865], ["S", "4a", 0.0974, 0.3024, 0.0721], ["S", "4a", 0.1176, 0.3488, 0.4263], ["S", "4a", 0.1327, 0.0803, 0.3324], ["S", "4a", 0.2048, 0.2047, 0.0263], ["S", "4a", 0.3028, 0.4562, 0.0386], ["S", "4a", 0.3077, 0.4066, 0.2444], ["S", "4a", 0.3315, 0.2506, 0.4795], ["S", "4a", 0.3668, 0.1666, 0.3103], ["S", "4a", 0.4001, 0.3104, 0.844], ["S", "4a", 0.4066, 0.0993, 0.0324]], "relaxed_in": "r²SCAN", "starting_structure": "a measured one from the Crystallography Open Database"}, "values": {"mean_U_by_linear_response_in_r²SCAN_in_eV": 2.8, "mean_V_to_the_ligands_by_linear_response_in_r²SCAN_in_eV": 0.28, "band_gap_by_r²SCAN+U+V_in_eV": 2.25, "band_gap_by_r²SCAN+U_with_its_own_U_and_no_V_in_eV": 2.19, "largest_moment_of_an_atom_by_r²SCAN+U+V_in_μB": 0}, "notes_on_the_results": {"notes": ["U: Ta1 2.76 and Ta2 2.83 eV. V: Ta–S 0.47 to 0.52 eV at 2.22 Å and 0.15 eV at 2.86 Å, with 0.09 to 0.46 eV at lengths between.", "Raising the d levels of one Ta atom drives electrons out of its shell at 0.597 per eV with the potential held, and at 0.217 once the other electrons have responded, on average over the Ta atoms. U is roughly the difference of those two rates' reciprocals.", "Occupations of the natural d orbitals, out of 1: Ta1, 3.29 electrons, 0.39, 0.37, 0.35, 0.27 × 2 of each spin; Ta2, 3.25 electrons, 0.40, 0.37, 0.32, 0.28, 0.26 of each spin.", "Band gap: U and V give 2.25 eV, the same U alone gives 2.19 eV, and plain r²SCAN gives 2.13 eV.", "Within 0.3 eV of the k-mesh's band edges, the valence band is 90% S p and 3% As p, and the conduction band 48% S p, 19% As p, 15% Ta d and 18% other orbitals. Here d is counted on the 2+ ions' orbitals, and the other orbitals are all the rest, such as s bands and the other cations' empty shells."]}, "run_times": {"this_calculation": ["r²SCAN+U+V self-consistent Hubbard parameters by DFPT with ground states and bands (34 atoms, 2 k-points, 2-point q-mesh): 11 min on 32 vCPUs (AMD EPYC)."]}}